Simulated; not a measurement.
{"series": "infrared bands: dissociative adsorption, as the reaction changes (crystal: Si; face: (001)-2×1; cover of the other sites: H; at the two atoms of one dimer (bare Si and bare Ge))", "what_changes": "the reaction", "about": "These values are gathered from the members' own records, and the series may have further members that aren't given here. A pair of members is compared in the methods that have both. The methods disagree on it if two put it in opposite orders, each by more than any stated margin, and it's otherwise too close to tell if one is within that margin. Signs are counted likewise. A percentage is null where the mean size is within the margin. Agreement between methods doesn't show that they're right.", "quantities": [{"quantity": "the harmonic wavenumber of the mean M–H stretch of MH₂, after the step, in cm⁻¹", "methods_and_checks": ["Plane-wave PAW DFT on slabs in VASP 6.6.1, with each method's force constants at its own minimum, for the atoms around the named group alone. In the quantity's name, M stands for an added group's central atom, A for one of the face's own atoms other than C, N, O or a chalcogen, and Hal for a halogen. A mean is over r²SCAN+rVV10's modes of that motion, by our code's assignment, whatever their phase or intensity, so neither it nor a highest mode need be where a member's band peaks. The other methods' modes are matched to those. Anharmonicity, which these values lack, lowers a stretch of H by about 4%, or more if it's hydrogen-bonded. Against 31 measured bands of groups on semiconductors, r²SCAN+rVV10's wavenumbers (with anharmonicity for stretches of H, and otherwise harmonic) are a median 0.6% off, or 12 cm⁻¹, with 12 too high. 30 are within 6%, and the worst is 7% off. Of 23 differences of 20 cm⁻¹ or more between like bands, 23 have the right sign, and their median error is 30%. That passed our marks, which were a median of 2.5%, nine in ten within 6%, four signs in five, and differences to 50%."], "members": [{"member": "BH₃(g) → BH₂* + H*", "note": "Here it's the mean B–H stretch of BH₂ on Ge and Si. Its own record lists a doubt.", "r²SCAN+rVV10": 2514.0, "rev-vdW-DF2": 2459.0, "PBEsol": 2469.0}, {"member": "B₂H₆(g) → BH₃* + BH₃(g)", "note": "Here it's the mean B–H stretch of BH₂ on Ge and Si.", "r²SCAN+rVV10": 2577.0, "rev-vdW-DF2": 2521.0, "PBEsol": 2515.0}, {"member": "Ge₂H₆(g) → Ge₂H₅* + H*", "note": "Here it's the mean Ge–H stretch of GeH₂ on two Ge.", "r²SCAN+rVV10": 2109.0, "rev-vdW-DF2": 2024.0, "PBEsol": 2053.0}, {"member": "SiH₂Cl₂(g) → SiH₂Cl* + Cl*", "note": "Here it's the mean Si–H stretch of SiH₂ on Cl and Ge.", "r²SCAN+rVV10": 2204.0, "rev-vdW-DF2": 2131.0, "PBEsol": 2138.0}, {"member": "Si₂H₆(g) → Si₂H₅* + H*", "note": "Here it's the mean Si–H stretch of SiH₂ on Ge and Si.", "r²SCAN+rVV10": 2184.0, "rev-vdW-DF2": 2114.0, "PBEsol": 2123.0}], "agreement": {"margin": 10.0, "all methods": {"on_each_member's_sign": {"agree": 5, "disagree": 0}, "on_each_pair's_order": {"agree": 10, "disagree": 0}}, "rev-vdW-DF2 against r²SCAN+rVV10": {"on_each_member's_sign": {"agree": 5, "disagree": 0}, "on_each_pair's_order": {"agree": 10, "disagree": 0}, "mean_difference": -67.8, "mean_absolute_difference_as_percent_of_the_mean_size": 2.9, "mean_absolute_difference_in_changes_between_members_as_percent_of_their_mean_size": 6.1}, "PBEsol against r²SCAN+rVV10": {"on_each_member's_sign": {"agree": 5, "disagree": 0}, "on_each_pair's_order": {"agree": 10, "disagree": 0}, "mean_difference": -58.0, "mean_absolute_difference_as_percent_of_the_mean_size": 2.5, "mean_absolute_difference_in_changes_between_members_as_percent_of_their_mean_size": 3.8}}}, {"quantity": "the harmonic wavenumber of the mean A–H stretch of AH, after the step, in cm⁻¹", "methods_and_checks": ["Plane-wave PAW DFT on slabs in VASP 6.6.1, with each method's force constants at its own minimum, for the atoms around the named group alone. In the quantity's name, M stands for an added group's central atom, A for one of the face's own atoms other than C, N, O or a chalcogen, and Hal for a halogen. A mean is over r²SCAN+rVV10's modes of that motion, by our code's assignment, whatever their phase or intensity, so neither it nor a highest mode need be where a member's band peaks. The other methods' modes are matched to those. Anharmonicity, which these values lack, lowers a stretch of H by about 4%, or more if it's hydrogen-bonded. Against 31 measured bands of groups on semiconductors, r²SCAN+rVV10's wavenumbers (with anharmonicity for stretches of H, and otherwise harmonic) are a median 0.6% off, or 12 cm⁻¹, with 12 too high. 30 are within 6%, and the worst is 7% off. Of 23 differences of 20 cm⁻¹ or more between like bands, 23 have the right sign, and their median error is 30%. That passed our marks, which were a median of 2.5%, nine in ten within 6%, four signs in five, and differences to 50%."], "members": [{"member": "BH₃(g) → BH₂* + H*", "note": "Here it's the mean Si–H stretch of SiH on B and two Si. Its own record lists a doubt.", "r²SCAN+rVV10": 2111.0, "rev-vdW-DF2": 2033.0, "PBEsol": 2047.0}, {"member": "GeH₄(g) → GeH₃* + H*", "note": "Here it's the mean Si–H stretch of SiH on Ge and two Si.", "r²SCAN+rVV10": 2154.0, "rev-vdW-DF2": 2075.0, "PBEsol": 2093.0}, {"member": "Ge₂H₆(g) → Ge₂H₅* + H*", "note": "Here it's the mean Si–H stretch of SiH on Ge and two Si.", "r²SCAN+rVV10": 2158.0, "rev-vdW-DF2": 2078.0, "PBEsol": 2093.0}, {"member": "SiH₄(g) → SiH₃* + H*", "note": "Here it's the mean Si–H stretch of SiH on Ge and two Si.", "r²SCAN+rVV10": 2154.0, "rev-vdW-DF2": 2075.0, "PBEsol": 2094.0}, {"member": "Si₂H₆(g) → Si₂H₅* + H*", "note": "Here it's the mean Si–H stretch of SiH on Ge and two Si.", "r²SCAN+rVV10": 2156.0, "rev-vdW-DF2": 2078.0, "PBEsol": 2093.0}], "agreement": {"margin": 10.0, "all methods": {"on_each_member's_sign": {"agree": 5, "disagree": 0}, "on_each_pair's_order": {"agree": 4, "disagree": 0, "too_close_to_tell": 6}}, "rev-vdW-DF2 against r²SCAN+rVV10": {"on_each_member's_sign": {"agree": 5, "disagree": 0}, "on_each_pair's_order": {"agree": 4, "disagree": 0, "too_close_to_tell": 6}, "mean_difference": -78.8, "mean_absolute_difference_as_percent_of_the_mean_size": 3.7, "mean_absolute_difference_in_changes_between_members_as_percent_of_their_mean_size": 5.2}, "PBEsol against r²SCAN+rVV10": {"on_each_member's_sign": {"agree": 5, "disagree": 0}, "on_each_pair's_order": {"agree": 4, "disagree": 0, "too_close_to_tell": 6}, "mean_difference": -62.6, "mean_absolute_difference_as_percent_of_the_mean_size": 2.9, "mean_absolute_difference_in_changes_between_members_as_percent_of_their_mean_size": 13.5}}}, {"quantity": "the harmonic wavenumber of the mean scissor of MH₂, after the step, in cm⁻¹", "methods_and_checks": ["Plane-wave PAW DFT on slabs in VASP 6.6.1, with each method's force constants at its own minimum, for the atoms around the named group alone. In the quantity's name, M stands for an added group's central atom, A for one of the face's own atoms other than C, N, O or a chalcogen, and Hal for a halogen. A mean is over r²SCAN+rVV10's modes of that motion, by our code's assignment, whatever their phase or intensity, so neither it nor a highest mode need be where a member's band peaks. The other methods' modes are matched to those. Anharmonicity, which these values lack, lowers a stretch of H by about 4%, or more if it's hydrogen-bonded. Against 31 measured bands of groups on semiconductors, r²SCAN+rVV10's wavenumbers (with anharmonicity for stretches of H, and otherwise harmonic) are a median 0.6% off, or 12 cm⁻¹, with 12 too high. 30 are within 6%, and the worst is 7% off. Of 23 differences of 20 cm⁻¹ or more between like bands, 23 have the right sign, and their median error is 30%. That passed our marks, which were a median of 2.5%, nine in ten within 6%, four signs in five, and differences to 50%."], "members": [{"member": "BH₃(g) → BH₂* + H*", "note": "Here it's the mean scissor of BH₂ on Ge and Si. Its own record lists a doubt.", "r²SCAN+rVV10": 1076.0, "rev-vdW-DF2": 1049.0, "PBEsol": 1016.0}, {"member": "B₂H₆(g) → BH₃* + BH₃(g)", "note": "Here it's the mean scissor of BH₂ on Ge and Si.", "r²SCAN+rVV10": 1062.0, "rev-vdW-DF2": 1034.0, "PBEsol": 1011.0}, {"member": "Ge₂H₆(g) → Ge₂H₅* + H*", "note": "Here it's the mean scissor of GeH₂ on two Ge.", "r²SCAN+rVV10": 859.0, "rev-vdW-DF2": 828.0, "PBEsol": 822.0}, {"member": "SiH₂Cl₂(g) → SiH₂Cl* + Cl*", "note": "Here it's the mean scissor of SiH₂ on Cl and Ge.", "r²SCAN+rVV10": 925.0, "rev-vdW-DF2": 893.0, "PBEsol": 872.0}, {"member": "Si₂H₆(g) → Si₂H₅* + H*", "note": "Here it's the mean scissor of SiH₂ on Ge and Si.", "r²SCAN+rVV10": 918.0, "rev-vdW-DF2": 887.0, "PBEsol": 868.0}], "agreement": {"margin": 10.0, "all methods": {"on_each_member's_sign": {"agree": 5, "disagree": 0}, "on_each_pair's_order": {"agree": 8, "disagree": 0, "too_close_to_tell": 2}}, "rev-vdW-DF2 against r²SCAN+rVV10": {"on_each_member's_sign": {"agree": 5, "disagree": 0}, "on_each_pair's_order": {"agree": 9, "disagree": 0, "too_close_to_tell": 1}, "mean_difference": -29.8, "mean_absolute_difference_as_percent_of_the_mean_size": 3.1, "mean_absolute_difference_in_changes_between_members_as_percent_of_their_mean_size": 2.2}, "PBEsol against r²SCAN+rVV10": {"on_each_member's_sign": {"agree": 5, "disagree": 0}, "on_each_pair's_order": {"agree": 8, "disagree": 0, "too_close_to_tell": 2}, "mean_difference": -50.2, "mean_absolute_difference_as_percent_of_the_mean_size": 5.2, "mean_absolute_difference_in_changes_between_members_as_percent_of_their_mean_size": 8.5}}}, {"quantity": "the harmonic wavenumber of the mean M–H stretch of MH₃, after the step, in cm⁻¹", "methods_and_checks": ["Plane-wave PAW DFT on slabs in VASP 6.6.1, with each method's force constants at its own minimum, for the atoms around the named group alone. In the quantity's name, M stands for an added group's central atom, A for one of the face's own atoms other than C, N, O or a chalcogen, and Hal for a halogen. A mean is over r²SCAN+rVV10's modes of that motion, by our code's assignment, whatever their phase or intensity, so neither it nor a highest mode need be where a member's band peaks. The other methods' modes are matched to those. Anharmonicity, which these values lack, lowers a stretch of H by about 4%, or more if it's hydrogen-bonded. Against 31 measured bands of groups on semiconductors, r²SCAN+rVV10's wavenumbers (with anharmonicity for stretches of H, and otherwise harmonic) are a median 0.6% off, or 12 cm⁻¹, with 12 too high. 30 are within 6%, and the worst is 7% off. Of 23 differences of 20 cm⁻¹ or more between like bands, 23 have the right sign, and their median error is 30%. That passed our marks, which were a median of 2.5%, nine in ten within 6%, four signs in five, and differences to 50%."], "members": [{"member": "GeH₄(g) → GeH₃* + H*", "note": "Here it's the mean Ge–H stretch of GeH₃ on Ge.", "r²SCAN+rVV10": 2139.0, "rev-vdW-DF2": 2058.0, "PBEsol": 2077.0}, {"member": "Ge₂H₆(g) → GeH₃* + GeH₃*", "note": "Here it mixes the Ge–H stretch of GeH₃ on Ge (50%) and the Ge–H stretch of GeH₃ on Si (50%).", "r²SCAN+rVV10": 2132.0, "rev-vdW-DF2": 2056.0, "PBEsol": 2074.0}, {"member": "Ge₂H₆(g) → Ge₂H₅* + H*", "note": "Here it's the mean Ge–H stretch of GeH₃ on Ge.", "r²SCAN+rVV10": 2139.0, "rev-vdW-DF2": 2063.0, "PBEsol": 2074.0}, {"member": "SiH₃CH₃(g) → SiH₃* + CH₃*", "note": "Here it's the mean Si–H stretch of SiH₃ on Ge.", "r²SCAN+rVV10": 2208.0, "rev-vdW-DF2": 2138.0, "PBEsol": 2142.0}, {"member": "SiH₄(g) → SiH₃* + H*", "note": "Here it's the mean Si–H stretch of SiH₃ on Ge.", "r²SCAN+rVV10": 2210.0, "rev-vdW-DF2": 2141.0, "PBEsol": 2145.0}, {"member": "Si₂H₆(g) → SiH₃* + SiH₃*", "note": "Here it mixes the Si–H stretch of SiH₃ on Ge (50%) and the Si–H stretch of SiH₃ on Si (50%).", "r²SCAN+rVV10": 2210.0, "rev-vdW-DF2": 2141.0, "PBEsol": 2142.0}, {"member": "Si₂H₆(g) → Si₂H₅* + H*", "note": "Here it's the mean Si–H stretch of SiH₃ on Si.", "r²SCAN+rVV10": 2210.0, "rev-vdW-DF2": 2141.0, "PBEsol": 2137.0}], "agreement": {"margin": 10.0, "all methods": {"on_each_member's_sign": {"agree": 7, "disagree": 0}, "on_each_pair's_order": {"agree": 12, "disagree": 0, "too_close_to_tell": 9}}, "rev-vdW-DF2 against r²SCAN+rVV10": {"on_each_member's_sign": {"agree": 7, "disagree": 0}, "on_each_pair's_order": {"agree": 12, "disagree": 0, "too_close_to_tell": 9}, "mean_difference": -72.9, "mean_absolute_difference_as_percent_of_the_mean_size": 3.3, "mean_absolute_difference_in_changes_between_members_as_percent_of_their_mean_size": 12.8}, "PBEsol against r²SCAN+rVV10": {"on_each_member's_sign": {"agree": 7, "disagree": 0}, "on_each_pair's_order": {"agree": 12, "disagree": 0, "too_close_to_tell": 9}, "mean_difference": -65.3, "mean_absolute_difference_as_percent_of_the_mean_size": 3.0, "mean_absolute_difference_in_changes_between_members_as_percent_of_their_mean_size": 13.0}}}, {"quantity": "the harmonic wavenumber of the mean umbrella of MH₃, after the step, in cm⁻¹", "methods_and_checks": ["Plane-wave PAW DFT on slabs in VASP 6.6.1, with each method's force constants at its own minimum, for the atoms around the named group alone. In the quantity's name, M stands for an added group's central atom, A for one of the face's own atoms other than C, N, O or a chalcogen, and Hal for a halogen. A mean is over r²SCAN+rVV10's modes of that motion, by our code's assignment, whatever their phase or intensity, so neither it nor a highest mode need be where a member's band peaks. The other methods' modes are matched to those. Anharmonicity, which these values lack, lowers a stretch of H by about 4%, or more if it's hydrogen-bonded. Against 31 measured bands of groups on semiconductors, r²SCAN+rVV10's wavenumbers (with anharmonicity for stretches of H, and otherwise harmonic) are a median 0.6% off, or 12 cm⁻¹, with 12 too high. 30 are within 6%, and the worst is 7% off. Of 23 differences of 20 cm⁻¹ or more between like bands, 23 have the right sign, and their median error is 30%. That passed our marks, which were a median of 2.5%, nine in ten within 6%, four signs in five, and differences to 50%."], "members": [{"member": "GeH₄(g) → GeH₃* + H*", "note": "Here it's the mean umbrella of GeH₃ on Ge.", "r²SCAN+rVV10": 767.0, "rev-vdW-DF2": 741.0, "PBEsol": 730.0}, {"member": "Ge₂H₆(g) → GeH₃* + GeH₃*", "note": "Here it mixes the umbrella of GeH₃ on Ge (50%) and the umbrella of GeH₃ on Si (50%).", "r²SCAN+rVV10": 772.0, "rev-vdW-DF2": 744.0, "PBEsol": 733.0}, {"member": "Ge₂H₆(g) → Ge₂H₅* + H*", "note": "Here it's the mean umbrella of GeH₃ on Ge.", "r²SCAN+rVV10": 785.0, "rev-vdW-DF2": 758.0, "PBEsol": 745.0}, {"member": "SiH₃CH₃(g) → SiH₃* + CH₃*", "note": "Here it's the mean umbrella of SiH₃ on Ge.", "r²SCAN+rVV10": 857.0, "rev-vdW-DF2": 826.0, "PBEsol": 802.0}, {"member": "SiH₄(g) → SiH₃* + H*", "note": "Here it's the mean umbrella of SiH₃ on Ge.", "r²SCAN+rVV10": 855.0, "rev-vdW-DF2": 826.0, "PBEsol": 801.0}, {"member": "Si₂H₆(g) → SiH₃* + SiH₃*", "note": "Here it mixes the umbrella of SiH₃ on Ge (50%) and the umbrella of SiH₃ on Si (50%).", "r²SCAN+rVV10": 857.0, "rev-vdW-DF2": 826.0, "PBEsol": 802.0}, {"member": "Si₂H₆(g) → Si₂H₅* + H*", "note": "Here it's the mean umbrella of SiH₃ on Si.", "r²SCAN+rVV10": 865.0, "rev-vdW-DF2": 838.0, "PBEsol": 812.0}], "agreement": {"margin": 10.0, "all methods": {"on_each_member's_sign": {"agree": 7, "disagree": 0}, "on_each_pair's_order": {"agree": 14, "disagree": 0, "too_close_to_tell": 7}}, "rev-vdW-DF2 against r²SCAN+rVV10": {"on_each_member's_sign": {"agree": 7, "disagree": 0}, "on_each_pair's_order": {"agree": 14, "disagree": 0, "too_close_to_tell": 7}, "mean_difference": -28.4, "mean_absolute_difference_as_percent_of_the_mean_size": 3.5, "mean_absolute_difference_in_changes_between_members_as_percent_of_their_mean_size": 4.7}, "PBEsol against r²SCAN+rVV10": {"on_each_member's_sign": {"agree": 7, "disagree": 0}, "on_each_pair's_order": {"agree": 14, "disagree": 0, "too_close_to_tell": 7}, "mean_difference": -47.6, "mean_absolute_difference_as_percent_of_the_mean_size": 5.8, "mean_absolute_difference_in_changes_between_members_as_percent_of_their_mean_size": 18.7}}}, {"quantity": "the harmonic wavenumber of the highest heavy-atom stretch of MH₃, after the step, in cm⁻¹", "methods_and_checks": ["Plane-wave PAW DFT on slabs in VASP 6.6.1, with each method's force constants at its own minimum, for the atoms around the named group alone. In the quantity's name, M stands for an added group's central atom, A for one of the face's own atoms other than C, N, O or a chalcogen, and Hal for a halogen. A mean is over r²SCAN+rVV10's modes of that motion, by our code's assignment, whatever their phase or intensity, so neither it nor a highest mode need be where a member's band peaks. The other methods' modes are matched to those. Anharmonicity, which these values lack, lowers a stretch of H by about 4%, or more if it's hydrogen-bonded. Against 31 measured bands of groups on semiconductors, r²SCAN+rVV10's wavenumbers (with anharmonicity for stretches of H, and otherwise harmonic) are a median 0.6% off, or 12 cm⁻¹, with 12 too high. 30 are within 6%, and the worst is 7% off. Of 23 differences of 20 cm⁻¹ or more between like bands, 23 have the right sign, and their median error is 30%. That passed our marks, which were a median of 2.5%, nine in ten within 6%, four signs in five, and differences to 50%."], "members": [{"member": "Ge₂H₆(g) → GeH₃* + GeH₃*", "note": "Here it's the highest heavy-atom stretch of GeH₃ on Si.", "r²SCAN+rVV10": 416.0, "rev-vdW-DF2": 400.0, "PBEsol": 403.0}, {"member": "SiH₃CH₃(g) → SiH₃* + CH₃*", "note": "Here it's the highest heavy-atom stretch of SiH₃ on Ge.", "r²SCAN+rVV10": 356.0, "rev-vdW-DF2": 344.0, "PBEsol": 347.0}, {"member": "SiH₄(g) → SiH₃* + H*", "note": "Here it's the highest heavy-atom stretch of SiH₃ on Ge.", "r²SCAN+rVV10": 354.0, "rev-vdW-DF2": 341.0, "PBEsol": 346.0}, {"member": "Si₂H₆(g) → SiH₃* + SiH₃*", "note": "Here it's the highest heavy-atom stretch of SiH₃ on Si.", "r²SCAN+rVV10": 467.0, "rev-vdW-DF2": 451.0, "PBEsol": 454.0}, {"member": "Si₂H₆(g) → Si₂H₅* + H*", "note": "Here it's the highest heavy-atom stretch of SiH₃ on Si.", "r²SCAN+rVV10": 441.0, "rev-vdW-DF2": 427.0, "PBEsol": 431.0}], "agreement": {"margin": 10.0, "all methods": {"on_each_member's_sign": {"agree": 5, "disagree": 0}, "on_each_pair's_order": {"agree": 9, "disagree": 0, "too_close_to_tell": 1}}, "rev-vdW-DF2 against r²SCAN+rVV10": {"on_each_member's_sign": {"agree": 5, "disagree": 0}, "on_each_pair's_order": {"agree": 9, "disagree": 0, "too_close_to_tell": 1}, "mean_difference": -14.2, "mean_absolute_difference_as_percent_of_the_mean_size": 3.5, "mean_absolute_difference_in_changes_between_members_as_percent_of_their_mean_size": 3.5}, "PBEsol against r²SCAN+rVV10": {"on_each_member's_sign": {"agree": 5, "disagree": 0}, "on_each_pair's_order": {"agree": 9, "disagree": 0, "too_close_to_tell": 1}, "mean_difference": -10.6, "mean_absolute_difference_as_percent_of_the_mean_size": 2.6, "mean_absolute_difference_in_changes_between_members_as_percent_of_their_mean_size": 4.5}}}]}